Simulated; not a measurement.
{"formula": "LiEuPSe4", "space_group": "Ama2", "property": "relaxed structure and ground state", "method": {"name": "PBEsol", "program": "VASP 6.6.1", "in_general": "The crystal is relaxed with density functional theory in VASP, a plane-wave PAW code, using PBEsol, a GGA functional, with spin. DFT starts from a learned potential's guess (PET-MAD or PET-OMat) where that lies near the starting structure, and from the starting structure too where the guess goes far. A few collinear magnetic orders are tried wherever a moment survives, and the relaxation keeps the starting symmetry unless such an order lowers it. All this is at 0 K, for perfectly ordered crystals, without zero-point energy, spin–orbit coupling, a Hubbard U or long-range dispersion forces. VASP gives the energies, forces and stresses, and our own optimiser moves the atoms and the cell, with the stress corrected for the finite cutoff.", "caveats": ["The ground state's runs didn't search the filling of the open d or f shell, so a state of lower energy, perhaps with a gap, may have been missed."]}, "caution": "Some of these results are doubtful; see the notes after them.", "values": {"volume_Å3_per_atom": 24.15, "density_g_per_cm3": 4.97, "formation_energy_eV_per_atom": -0.9, "band_gap_eV": 0.06, "least_direct_gap_eV": 0.06, "magnetic_order": "antiferromagnetic", "net_spin_moment_μB_per_formula_unit": 0.0, "largest_atomic_spin_moment_μB": 6.7}, "structure": {"cell": {"a": 9.641, "b": 9.726, "c": 7.212}, "sites": [["Li", "4a", 0, 0, 0], ["Eu", "4a", 0, 0, 0.471], ["P", "4b", 0.25, 0.2102, 0.9803], ["Se", "4b", 0.25, 0.0207, 0.163], ["Se", "4b", 0.25, 0.3951, 0.1627], ["Se", "8c", 0.0547, 0.21, 0.8109]], "relaxed_in": "PBEsol", "starting_structure": "a calculated one from the Materials Project", "before_relaxation": {"space_group": "Ama2", "cell": {"a": 9.713, "b": 10.012, "c": 7.593}, "sites": [["Li", "4a", 0, 0, 0], ["Eu", "4a", 0, 0, 0.4746], ["P", "4b", 0.25, 0.2159, 0.9989], ["Se", "4b", 0.25, 0.0291, 0.1695], ["Se", "4b", 0.25, 0.3995, 0.1691], ["Se", "8c", 0.0569, 0.213, 0.8348]]}}, "notes_on_the_results": {"notes": ["Relaxed LiEuPSe₄: space group Ama2, 14 atoms in the primitive cell, 24.15 Å³ per atom, 4.97 g/cm³", "Neighbours: Li has 4 Se (2 at 2.51 and 2 at 2.69 Å) and 1 Eu at 3.40 Å [LiSe₄, with angles of 89, 114, 119 and 128°]. Eu has 8 Se at 2.96 to 3.28 Å and 1 Li at 3.40 Å. P has 4 Se (1 at 2.23, 2 at 2.24 and 1 at 2.27 Å). Se1 has 1 P at 2.27 Å, 2 Li at 2.69 Å and 2 Eu at 3.28 Å. Se2 has 1 P at 2.23 Å and 2 Eu at 2.96 Å. Se3 has 1 P at 2.24 Å, 1 Li at 2.51 Å and 2 Eu at 3.09 and 3.23 Å.", "Formation energy: −0.900 eV per atom, from bcc Li (space group Im-3m), hcp Eu (space group P6_3/mmc, ferromagnetic in PBEsol; PBEsol puts this form 12 meV per atom lower than bcc Eu), black P (space group Cmce; measured enthalpies usually start from red P or else from white P, which lies higher) and trigonal Se (space group P3_121).", "Magnetism: undecided, since the lowest states are too close to rank with confidence. One has a net moment of 6.9 μB per formula unit, and the results here are for another, which is antiferromagnetic, with no net moment. Spins are opposed in all of the Eu–Eu pairs at 4.82 Å and in none at 6.05 Å. The spins form alternating (100) layers, 4.8 Å apart. The pairs that Se bridges at over 140° are Eu–Se–Eu at 6.05 Å (146°), all parallel. The moments within atomic spheres, whose radii are about 0.4 of each atom's shortest bond and so grow with it, are Eu ±6.70 μB.", "This is the lowest state found from nine collinear starts. On the structure relaxed from parallel spins, rougher runs with fewer k-points give the states these energies in meV per Eu, by the share of Eu–Eu pairs that are opposed: none at 4.82 Å and all at 6.05 Å, −6.1; this order (all at 4.82 Å and none at 6.05 Å), −5.8; half at 4.82 Å and all at 6.05 Å, −4.0; half at 4.82 Å and half at 6.05 Å, −3.7; parallel, 0. With the full k-points, and relaxed only where that promised a gain, this state lies 3.7 meV per Eu below parallel spins. Relaxing this order promised next to no gain, so its structure is the one to which the parallel start relaxed. The order that is lowest in the list has no final run to set against this one, so the pattern of the opposed spins is in doubt. The list leaves out further states, from −2.8 up.", "Band gap (PBEsol): 0.06 eV, direct, at the zone-boundary point k = (0, 1, 0). The valence bands are as high at Γ, to within 0.01 eV. But PBEsol puts europium's filled 4f states too high, so the real gap may be much wider. Here k is in the reciprocal axes of the conventional cell."], "on_the_method": {"caveats": ["The valence bands are as high at Γ, to within 0.01 eV. But PBEsol puts europium's filled 4f states too high, so the real gap may be much wider.", "Relaxing this order promised next to no gain, so its structure is the one to which the parallel start relaxed. The order that is lowest in the list has no final run to set against this one, so the pattern of the opposed spins is in doubt."]}}, "run_times": {"this_calculation": ["VASP, PBEsol single point, 9 runs (14 atoms, spin-polarised): from 52 s (16 k-points, light settings) to 3.6 min (144 k-points) on 16 vCPUs, summing to 23 min.", "VASP, PBEsol single point, 7 runs (28 atoms, spin-polarised, light settings): from 3.8 min (48 k-points) to 11 min (50 k-points) on 32 vCPUs, summing to 54 min.", "The learned potential PET-OMat, finite-difference Hessian to precondition DFT's relaxation (14 atoms): 11 s on 4 vCPUs (Intel Xeon).", "VASP, PBEsol relaxation (14 atoms, 63 k-points, spin-polarised, 4 steps): 5.6 min on 16 vCPUs (AMD EPYC).", "VASP, PBEsol single point with band energies (14 atoms, 144 k-points, bands at 171 k-points, spin-polarised): 10 min on 16 vCPUs (AMD EPYC).", "Together these used 39 vCPU-hours."]}}